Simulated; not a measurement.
{"material": "amorphous Si₀.₇Al₀.₃O₁.₅₉N₀.₁₈ on 4H-SiC", "family": "amorphous insulators on GaN and silicon carbide", "design": {"channel": "4H-SiC", "host": "Si", "guest": "Al", "share": 0.3, "nitrogen": 0.1}, "what": "one cell of amorphous Si₀.₇Al₀.₃O₁.₅₉N₀.₁₈", "formula": "Al13N7O69Si30", "method": "Quenched from the melt with the learned potential PET-MAD, which also gave the vibrations, and relaxed with its cell in r²SCAN (our DFT code). The gap with vibrations is from one snapshot, so its difference from the gap at rest is noisy. A gap is at Γ. It passes over one filled level for every 20 anions, and up to as many empty ones that are spread over fewer than ten atoms. The optical permittivity is from r²SCAN in VASP.", "check_against_measurements": {"summary": "Barriers for holes were compared with 18 photoemission values from three groups, mostly of simple oxides on GaN. A change of insulator within one group's values was 0.63 eV off, against 1.03 eV for predicting no change, but among the metal oxides alone it was hardly better than predicting no change. Barriers for electrons failed the same check (1.6 eV off, no better than no change), and oxynitrides, the interface's own dipole and the other properties are unchecked.", "properties": {"barrier for holes": {"bar": "missed, with an error in a change of 0.63 eV, where 0.5 was allowed and predicting no change gives 1.03", "least_change_taken_as_resolved": "0.65 eV"}}, "failed": {"barrier for electrons": "an error in a change of 1.63 eV, against a bar of 0.50 and 1.60 for predicting no change"}}, "known_limit": "Against 12 measured cases on GaN and SiC, ten of this method's conduction edges were within about 0.8 eV, as often high as low. MgO's was about 3 eV too low, and that of an oxide of Al and Ti 1.5 eV too high. So a change in the barrier for electrons between insulators was no better than predicting none.", "caveats": ["By our own rule, a cell is partly crystallised if its cations' strongest Bragg peak is over half a perfect crystal's. Glassy ones have 0.15 to 0.4 of it, and some lie between.", "The hybrid's gaps of these glasses can miss those of real films by about 2 eV either way. Silica's is 9.9 eV against a measured 8.9 (Afanas'ev and Stesmans, 2000), and MgO's barriers on GaN are 2.3 eV for holes and 0.1 for electrons, against a measured 1.2 and 2.8 (Supardan and colleagues, 2019)."], "quench_ps": 13.8, "partly_crystallised": false, "density_g_cm3": 2.227, "optical_permittivity_zz": 2.248, "gap_ev": {"r2scan": 5.021, "hse06": 6.033, "dielectric_dependent_pbe0": 8.75, "dielectric_dependent_pbe0_with_vibrations": 8.618}, "cations": {"Al": {"anions_around": 3.846, "median_bond_angstrom": 1.744}, "Si": {"anions_around": 4.0, "median_bond_angstrom": 1.629}}, "largest_force_left_ev_angstrom": 0.038, "structure_from_learned_potential": {"lattice_angstrom": [[12.111, 0.0, 0.0], [0.0, 12.111, 0.0], [0.0, 0.0, 12.111]], "sites_fractional": [["O", 0.6919, 0.2981, 0.5864], ["O", 0.4424, 0.9487, 0.6177], ["N", 0.2207, 0.8889, 0.187], ["O", 0.1519, 0.6926, 0.9884], ["O", 0.346, 0.7288, 0.6472], ["O", 0.6395, 0.9091, 0.5199], ["O", 0.1801, 0.3044, 0.6958], ["Si", 0.722, 0.3918, 0.6811], ["O", 0.7186, 0.9409, 0.3163], ["O", 0.0132, 0.9993, 0.6873], ["O", 0.9411, 0.158, 0.5112], ["N", 0.5386, 0.0685, 0.1], ["O", 0.3318, 0.3472, 0.1292], ["N", 0.37, 0.6613, 0.9085], ["Si", 0.2412, 0.39, 0.0435], ["O", 0.115, 0.365, 0.0675], ["Si", 0.7463, 0.8554, 0.2154], ["Si", 0.4383, 0.7828, 0.9144], ["O", 0.0125, 0.6735, 0.4008], ["O", 0.634, 0.5238, 0.212], ["O", 0.1952, 0.8078, 0.4071], ["Si", 0.2374, 0.1611, 0.9631], ["Si", 0.2984, 0.2357, 0.1955], ["Al", 0.7154, 0.6005, 0.2971], ["Si", 0.7207, 0.0694, 0.3491], ["O", 0.6445, 0.3686, 0.7834], ["Si", 0.3388, 0.8373, 0.1539], ["O", 0.8559, 0.907, 0.5874], ["O", 0.3391, 0.0982, 0.9122], ["Al", 0.7876, 0.2905, 0.0297], ["Al", 0.5742, 0.3577, 0.9046], ["Si", 0.0238, 0.673, 0.0361], ["O", 0.0564, 0.8032, 0.5755], ["O", 0.7369, 0.1579, 0.0073], ["Si", 0.9229, 0.1904, 0.3833], ["O", 0.2271, 0.1968, 0.5173], ["Al", 0.1685, 0.151, 0.3933], ["O", 0.2807, 0.4227, 0.5575], ["O", 0.6757, 0.5922, 0.4326], ["N", 0.0144, 0.6946, 0.1718], ["Si", 0.9033, 0.8516, 0.8857], ["O", 0.7546, 0.7222, 0.5946], ["Al", 0.984, 0.8369, 0.2061], ["N", 0.0301, 0.4417, 0.2691], ["O", 0.8501, 0.5314, 0.2909], ["Al", 0.3738, 0.8548, 0.6903], ["O", 0.7483, 0.7338, 0.2632], ["O", 0.0429, 0.1794, 0.3309], ["O", 0.9407, 0.8088, 0.7622], ["Si", 0.6476, 0.8907, 0.8509], ["Si", 0.1364, 0.3914, 0.3421], ["O", 0.4406, 0.5509, 0.714], ["Al", 0.9365, 0.317, 0.8041], ["Al", 0.9219, 0.1153, 0.642], ["O", 0.4603, 0.4479, 0.9058], ["O", 0.4488, 0.8823, 0.2256], ["O", 0.2647, 0.4829, 0.8083], ["O", 0.7221, 0.1076, 0.4764], ["Si", 0.39, 0.5339, 0.8357], ["O", 0.9036, 0.324, 0.9491], ["O", 0.2309, 0.4886, 0.3565], ["Si", 0.532, 0.1654, 0.2074], ["Si", 0.5696, 0.9767, 0.6135], ["O", 0.2173, 0.2764, 0.2983], ["O", 0.1035, 0.3576, 0.4707], ["O", 0.7004, 0.5146, 0.6333], ["O", 0.3312, 0.7042, 0.1232], ["Si", 0.2668, 0.5324, 0.4794], ["Al", 0.9895, 0.5966, 0.2818], ["O", 0.6555, 0.9026, 0.7087], ["O", 0.5797, 0.1065, 0.6284], ["O", 0.95, 0.9732, 0.9053], ["O", 0.25, 0.3044, 0.9215], ["O", 0.7849, 0.119, 0.6798], ["Si", 0.7354, 0.8512, 0.5946], ["O", 0.5406, 0.2203, 0.9332], ["Al", 0.0109, 0.418, 0.9864], ["O", 0.8513, 0.3802, 0.7141], ["Si", 0.8926, 0.4025, 0.2725], ["O", 0.6465, 0.8686, 0.1223], ["O", 0.8163, 0.356, 0.1647], ["Si", 0.697, 0.1659, 0.5927], ["O", 0.7686, 0.8562, 0.8874], ["O", 0.861, 0.888, 0.1588], ["O", 0.5545, 0.6794, 0.592], ["Si", 0.4318, 0.6333, 0.609], ["O", 0.8368, 0.1197, 0.3067], ["Si", 0.1735, 0.911, 0.3153], ["O", 0.238, 0.1648, 0.0971], ["O", 0.6768, 0.3855, 0.0086], ["Si", 0.1918, 0.3736, 0.8077], ["O", 0.2196, 0.0234, 0.3709], ["Si", 0.6114, 0.1189, 0.9812], ["O", 0.6036, 0.118, 0.3076], ["O", 0.4025, 0.1745, 0.247], ["N", 0.5838, 0.0048, 0.8962], ["O", 0.1271, 0.1201, 0.9091], ["O", 0.0633, 0.394, 0.8442], ["O", 0.3779, 0.8808, 0.8298], ["O", 0.8736, 0.3169, 0.3723], ["Si", 0.6718, 0.6195, 0.5583], ["Al", 0.653, 0.4023, 0.1523], ["Si", 0.1091, 0.7283, 0.4722], ["Al", 0.4317, 0.9954, 0.9237], ["O", 0.9748, 0.1852, 0.7622], ["Al", 0.0245, 0.065, 0.8299], ["O", 0.3891, 0.5848, 0.4923], ["N", 0.4273, 0.8746, 0.0264], ["Si", 0.5279, 0.9265, 0.1252], ["O", 0.9494, 0.764, 0.9714], ["O", 0.5777, 0.2843, 0.1768], ["O", 0.0388, 0.9145, 0.3092], ["Si", 0.1987, 0.3169, 0.5608], ["Si", 0.2738, 0.6482, 0.0168], ["O", 0.9809, 0.5521, 0.0014], ["O", 0.564, 0.7831, 0.866], ["Si", 0.9724, 0.8723, 0.65], ["O", 0.1787, 0.6228, 0.5236], ["O", 0.2647, 0.5163, 0.0278]]}, "structure_after_r2scan": {"lattice_angstrom": [[12.226, 0.21, -0.302], [0.21, 12.009, -0.233], [-0.302, -0.233, 12.182]], "sites_fractional": [["O", 0.6864, 0.2885, 0.5835], ["O", 0.4456, 0.9463, 0.6143], ["N", 0.231, 0.8784, 0.1952], ["O", 0.162, 0.6852, 0.0024], ["O", 0.3406, 0.7357, 0.6347], ["O", 0.6412, 0.8952, 0.5238], ["O", 0.1784, 0.307, 0.6952], ["Si", 0.7153, 0.3842, 0.6796], ["O", 0.6986, 0.9486, 0.3035], ["O", 0.0111, 0.9966, 0.6899], ["O", 0.9378, 0.1626, 0.5159], ["N", 0.5494, 0.0744, 0.0999], ["O", 0.3217, 0.3514, 0.1434], ["N", 0.3703, 0.6671, 0.9044], ["Si", 0.2455, 0.4023, 0.047], ["O", 0.1187, 0.4022, 0.0641], ["Si", 0.7366, 0.852, 0.2142], ["Si", 0.4418, 0.7862, 0.91], ["O", 0.0075, 0.6732, 0.4002], ["O", 0.6317, 0.5269, 0.2133], ["O", 0.189, 0.7985, 0.4098], ["Si", 0.2404, 0.1653, 0.9594], ["Si", 0.2951, 0.2354, 0.1971], ["Al", 0.713, 0.6023, 0.3029], ["Si", 0.717, 0.0738, 0.3484], ["O", 0.6503, 0.3568, 0.7838], ["Si", 0.3508, 0.8436, 0.1563], ["O", 0.8536, 0.8883, 0.5968], ["O", 0.3456, 0.1074, 0.9112], ["Al", 0.7912, 0.2972, 0.0246], ["Al", 0.5751, 0.3557, 0.8981], ["Si", 0.0324, 0.6785, 0.0371], ["O", 0.0588, 0.799, 0.5811], ["O", 0.7419, 0.1627, 0.0075], ["Si", 0.9218, 0.1894, 0.3877], ["O", 0.2295, 0.1921, 0.5189], ["Al", 0.1699, 0.1425, 0.3939], ["O", 0.2815, 0.4166, 0.5598], ["O", 0.6775, 0.5935, 0.4369], ["N", 0.0124, 0.685, 0.172], ["Si", 0.9107, 0.8606, 0.8914], ["O", 0.7486, 0.7077, 0.6143], ["Al", 0.9747, 0.8287, 0.2057], ["N", 0.0233, 0.4329, 0.2685], ["O", 0.8477, 0.5322, 0.2932], ["Al", 0.3707, 0.8616, 0.6812], ["O", 0.7414, 0.7356, 0.2708], ["O", 0.0398, 0.1738, 0.3384], ["O", 0.956, 0.8091, 0.7733], ["Si", 0.6522, 0.8846, 0.8557], ["Si", 0.1308, 0.3819, 0.343], ["O", 0.4284, 0.5549, 0.7089], ["Al", 0.9337, 0.3229, 0.8024], ["Al", 0.9221, 0.1161, 0.6418], ["O", 0.4629, 0.4485, 0.8915], ["O", 0.4598, 0.8987, 0.2218], ["O", 0.2594, 0.4867, 0.8096], ["O", 0.72, 0.0909, 0.4793], ["Si", 0.3858, 0.537, 0.8295], ["O", 0.9034, 0.3369, 0.9474], ["O", 0.225, 0.4765, 0.357], ["Si", 0.5331, 0.1767, 0.204], ["Si", 0.5714, 0.9691, 0.6136], ["O", 0.2114, 0.2639, 0.2983], ["O", 0.1025, 0.3558, 0.4707], ["O", 0.6789, 0.5041, 0.6327], ["O", 0.3579, 0.7094, 0.1207], ["Si", 0.2639, 0.523, 0.4799], ["Al", 0.9858, 0.5918, 0.2806], ["O", 0.6566, 0.8966, 0.7136], ["O", 0.5826, 0.1002, 0.6284], ["O", 0.9411, 0.9889, 0.9029], ["O", 0.2463, 0.3098, 0.9256], ["O", 0.789, 0.1132, 0.6801], ["Si", 0.7348, 0.8383, 0.6054], ["O", 0.5436, 0.2205, 0.9294], ["Al", 0.0086, 0.4359, 0.9782], ["O", 0.8459, 0.3818, 0.7096], ["Si", 0.8884, 0.4, 0.2745], ["O", 0.6428, 0.8586, 0.112], ["O", 0.8112, 0.3538, 0.1651], ["Si", 0.6957, 0.1558, 0.5932], ["O", 0.7771, 0.8494, 0.8876], ["O", 0.8495, 0.8815, 0.165], ["O", 0.5461, 0.6766, 0.5909], ["Si", 0.425, 0.6338, 0.6043], ["O", 0.8347, 0.1141, 0.3148], ["Si", 0.1754, 0.8997, 0.3162], ["O", 0.2363, 0.1681, 0.0922], ["O", 0.6751, 0.3897, 0.0064], ["Si", 0.1881, 0.3782, 0.8085], ["O", 0.2201, 0.0113, 0.3795], ["Si", 0.6175, 0.1214, 0.9824], ["O", 0.6107, 0.1476, 0.3095], ["O", 0.4056, 0.1763, 0.2424], ["N", 0.589, 0.0028, 0.8993], ["O", 0.1336, 0.1181, 0.9016], ["O", 0.0603, 0.3978, 0.8413], ["O", 0.3842, 0.8848, 0.8213], ["O", 0.8716, 0.3175, 0.3727], ["Si", 0.663, 0.6133, 0.5628], ["Al", 0.6491, 0.4045, 0.1482], ["Si", 0.107, 0.7239, 0.4741], ["Al", 0.4379, 0.0001, 0.9186], ["O", 0.9747, 0.189, 0.7628], ["Al", 0.0219, 0.0683, 0.8308], ["O", 0.3838, 0.5754, 0.4887], ["N", 0.4285, 0.883, 0.0213], ["Si", 0.5318, 0.933, 0.1196], ["O", 0.9732, 0.7922, 0.9873], ["O", 0.5652, 0.2955, 0.1659], ["O", 0.0426, 0.9119, 0.2982], ["Si", 0.1991, 0.3146, 0.5625], ["Si", 0.2899, 0.651, 0.0189], ["O", 0.9761, 0.5726, 0.9751], ["O", 0.5679, 0.7808, 0.8687], ["Si", 0.9747, 0.8655, 0.6578], ["O", 0.1756, 0.6154, 0.5243], ["O", 0.2972, 0.5174, 0.0279]]}, "run_times": ["r²SCAN and HSE06 on the channel's crystal in our DFT code (8 atoms): 8 s on 16 vCPUs (Intel Xeon).", "melt, quench and vibrations of the glass with PET-MAD, 6 runs (119 atoms): 1,341 to 2,160 s each on 4 vCPUs (AMD EPYC, Intel Xeon).", "r²SCAN relaxation of the glass in our DFT code, 6 runs (119 atoms): 107 to 405 s each on 16 vCPUs (AMD EPYC, Intel Xeon).", "levels of the glass in our DFT code, once with HSE06 and twice with dielectric-dependent PBE0, 6 runs (119 atoms): 224 to 442 s each on 16 vCPUs (AMD EPYC, Intel Xeon).", "melt and quench of the insulator on the channel with PET-MAD, 10 runs (290 atoms): 840 to 3,202 s each on 16 vCPUs (AMD EPYC, Intel Xeon).", "r²SCAN relaxation of the stack in our DFT code, 10 runs (386 atoms): 138 to 416 s each on 16 vCPUs (AMD EPYC, Intel Xeon)."]}